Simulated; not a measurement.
{"formula": "GaSeF", "space_group": "Pnnm", "property": "orbital make-up of the electronic states", "method": {"name": "r²SCAN+rVV10, with Löwdin's projections of the states", "program": "our DFT code", "known_error": "In our tests on 61 crystals, our DFT code and VASP agreed within 0.05 eV on a centre and 1 point on a share nine times in ten, but another choice of orbitals often changes a share by 10 to 60% of itself, and typically moves a centre by 0.1 eV, or by 0.3 for an early metal's d and 0.7 for a metal's p."}, "notes": ["Our DFT code projects the states on free atoms' orbitals, made orthogonal by Löwdin's method, and our own script averages over energy, so counts and shares are approximate.", "A shell's centre is the mean energy of the middle 80% of its filled states, over all its element's atoms, and its marks are the means around their 10% and 90% points. Its count includes its share of the bonds, so a formally empty shell has one too.", "What a shell has below the lowest energy that is counted, as in the 2s bands of N, O and F, is left out, so its count can be short.", "Energies are from the valence-band top, and states are counted down to −12 eV, or −17 for Ga 4s. A shell may have gaps between its marks, so its centre is a mean and needn't be a level. Weight in a distant band can pull a mark far out, and the centre too.", "The shares of the highest filled and the lowest empty state are means over any states that are degenerate with them. Those within 0.3 eV can differ, since a flatter band nearby can outweigh that state.", "The rest of the states lies in shells that aren't named, such as most elements' outer s, or in no orbital, as between the atoms.", "These states are calculated without spin–orbit coupling, which would split Se 4p.", "The remaining notes are on the crystal's structure and ground state.", "The gap in r²SCAN+rVV10 is typically 20 to 30% too narrow, by our tests."], "values": {"filled_shells": {"Ga 4s": {"electrons_per_atom": 0.9, "centre_eV": -5.93, "lower_mark_eV": -11.9, "upper_mark_eV": -2.7}, "Ga 4p": {"electrons_per_atom": 1.2, "centre_eV": -3.31, "lower_mark_eV": -10.0, "upper_mark_eV": -0.9}, "Se 4p": {"electrons_per_atom": 4.2, "centre_eV": -1.87, "lower_mark_eV": -4.9, "upper_mark_eV": -0.5}, "F 2p": {"electrons_per_atom": 5.6, "centre_eV": -3.28, "lower_mark_eV": -5.2, "upper_mark_eV": -1.8}}, "shares_within_0.3_eV_of_the_valence_band_top_percent": {"Se 4p": 80, "F 2p": 10, "Ga 4p": 6, "the rest": 4}, "shares_within_0.3_eV_of_the_conduction_band_bottom_percent": {"Ga 4s": 49, "Se 4p": 30, "Ga 4p": 4, "F 2p": 3, "the rest": 16}, "shares_of_the_highest_filled_state_percent": {"Se 4p": 76, "F 2p": 15, "Ga 4p": 6, "the rest": 4}, "shares_of_the_lowest_empty_state_percent": {"Ga 4s": 52, "Se 4p": 29, "F 2p": 2, "Ga 4p": 1, "the rest": 16}}, "structure": {"cell": {"a": 5.15, "b": 11.728, "c": 3.801}, "sites": [["Ga", "4g", 0.0412, 0.1736, 0], ["Se", "4g", 0.1777, 0.6422, 0], ["F", "4g", 0.2138, 0.9288, 0]], "relaxed_in": "r²SCAN+rVV10", "starting_structure": "a calculated one from the Alexandria database"}, "ground_state": {"method": "r²SCAN+rVV10", "program": "our DFT code", "energy_above_hull_meV_per_atom": 99, "magnetic_order": "none"}, "run_times": {"this_property": ["Our DFT code, r²SCAN+rVV10 single point with density of states (12 atoms, 105 k-points, 825-point k-mesh for the density of states): 19 s on 16 vCPUs (AMD EPYC)."]}}